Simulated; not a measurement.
{"formula": "Mg2Au6Sn", "space_group": "C2/m", "property": "optical response and colour of a metal", "method": {"name": "r²SCAN", "program": "dft", "known_error": "In our tests on 21 metals, its reflectance near 633 nm missed the measured one by 4 percentage points in the median, but by 19 to 28 in copper, TiN and AuAl₂, and in an earlier test by 38 in VN."}, "notes": ["The spectrum is that of independent particles, without local fields or spin–orbit coupling. The free electrons' damping isn't calculated, but taken as 0.1 eV. The transitions between bands are smeared by 0.1 eV, and their lifetimes, which would smooth peaks and dips, are left out.", "A reflectance is a flat surface's at normal incidence, and the colour is that of its mirror reflection in daylight. They and ε are means over polarisations. The film is free-standing and has that mean ε, and the sunlight is AM1.5G. The sphere is far smaller than the wavelength, and a value for a range is a mean over photon energy.", "r²SCAN puts the filled d bands of Au too high, so any transitions from them begin too low, in a true metal by some tenths of an eV.", "The lowest plasmon is taken as the first energy at which ε₁ rises through zero with an ε₂ under 2, or under 5 if that zero is sharp."], "values": {"unscreened_plasma_energy_of_free_electrons_eV": 6.35, "least_unscreened_plasma_energy_over_polarisations_eV": 5.81, "polarisation_of_plasmon_and_onset": "in the direction in which the crystal conducts best", "lowest_plasmon_eV": null, "interband_onset_eV": null, "reflectance_percent": {"450 nm": 69, "550 nm": 74, "633 nm": 77, "650 nm": 77}, "permittivity_at_633_nm": {"ε1": -20, "ε2": 16}, "interband_ε2": {"0.5 eV": 98, "0.75 eV": 71, "1 eV": 60, "1.25 eV": 39, "1.5 eV": 28, "2 eV": 15, "3 eV": 7.4, "5 eV": 4.2}, "plasmonic_quality_−ε1/ε2_at_633_nm": 1.2, "colour_CIELAB": {"L*": 89, "a*": 0, "b*": 4, "C*": 4}, "sunlight_absorbed_by_an_opaque_piece_percent": 23, "daylight_through_a_10_nm_film_percent": 25, "width_of_hyperbolic_range_eV": 0.0, "absorption_of_a_small_sphere_in_water_um2_per_um3": {"400 to 700 nm": 16, "700 to 1350 nm": 2.5}, "mean_interband_ε2_from_800_to_2500_nm": 57}, "structure": {"cell": {"a": 9.04, "b": 4.268, "c": 8.721, "beta": 104.54}, "sites": [["Mg", "4i", 0.3144, 0, 0.7568], ["Au", "4i", 0.011, 0, 0.3337], ["Au", "4i", 0.3356, 0, 0.44], ["Au", "4i", 0.3392, 0, 0.1091], ["Sn", "2a", 0, 0, 0]], "relaxed_in": "r²SCAN", "starting_structure": "a calculated one from the Alexandria database"}, "ground_state": {"method": "r²SCAN", "program": "dft", "energy_above_hull_meV_per_atom": 62, "magnetic_order": "none"}, "notes_on_the_results": {"notes": ["The free electrons' plasma energy is 6.35 eV (7.0 at 38° from c, 6.1 along b and 5.8 at 52° from a). The plasmon is given for light polarised in the direction in which the crystal conducts best. That polarisation's ε₁ first rises through zero at 8.58 eV, but with an ε₂ of 2.6 that is too damped to count as a plasmon. With such a loss a zero counts only if its width is under a fifth of its energy, and this one's width is more than that energy. That polarisation has no plasmon up to 22 eV.", "For light polarised in the direction in which the crystal conducts best, the ε₂ of the transitions between bands is already over 1 at 0.3 eV, the lowest energy that is looked at, so no onset is given.", "At 633 nm, by axis, ε is −25 + 14i at 17° from a, −20 + 18i at 32° from c and −15 + 17i along b. Depending on the polarisation, the reflectance runs from 72 to 83%, a contrast of 11 points.", "The absorption of a small sphere of it in water has no strong, clear peak between 0.5 and 5 eV, but rises to 102 μm² per μm³ by 5 eV. The sphere's plasmon needs ε₁ near −3.5 and a small ε₂."]}, "run_times": {"this_property": ["r²SCAN single point with independent-particle optics (9 atoms, 384 k-points, 192-point k-mesh for the optics, 124 bands, k·p interpolation between the k-points): 2.9 min on 4 vCPUs (Intel Xeon)."]}}